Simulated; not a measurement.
{"material": "amorphous Ge₂₀Ag₁₁Se₄₇S₂₂", "family": "infrared chalcogenide glasses", "design": {"base": "Se", "second": "S", "second_percent": 22, "third": "Ge", "third_percent": 20, "fourth": "Ag", "fourth_percent": 11}, "nominal_atomic_percent": {"Ag": 11.0, "Ge": 20.0, "S": 22.0, "Se": 47.0}, "method": "One cell of this glass, which learned potentials quenched from the melt and DFT then relaxed. One cell's values scatter about the glass's. The melts were cooled under a load, which was chosen to bring six trial glasses near their measured densities. So fast a quench leaves more disorder than a real glass has, and the composition may really crystallise or unmix. VASP then calculated the cells in r²SCAN+rVV10 at one k-point, without spin. A cell counts as relaxed if no force is over 0.15 eV/Å. A learned potential proposes how the ions follow a strain or a field, and directions in which it slides are pinned. That can leave one cell's modulus a fifth too high. The moduli are Voigt's averages, an upper bound. Neighbours are counted within 0.4 Å of the sum of their covalent radii but not across four-membered rings, and their means are over the atoms. The mean bond length averages each kind of bond's median. The formation energy is from the elements' crystals and molecules, whose runs had their own cutoff and k-meshes, with no correction. The electrons' responses are plain r²SCAN's. The spectrum is of independent electrons on a finer mesh, with the empty bands raised by HSE06's shift. Tauc's line is fitted where α is 100,000 to 400,000 per cm. The index is at 1550 nm, from that spectrum alone. The index leaves out the defects' absorption, below the Tauc gap or under 0.25 eV in r²SCAN. A nearly gapless cell's index can be a fifth from the others'.", "check_against_measurements": {"summary": "Against measurements on chalcogenide films and glasses, this method's mean error, and its root-mean-square error in a change, were: density 3% low and 4% (32 cases, and 1 with no value); Young's modulus 14% low and 20% (32 cases); index 7% high and 11% (18 cases); dielectric constant κ 4% high and 24% (8 cases, and 2 with no value); Tauc gap 22% low and 29% (27 cases). Over amorphous materials of all sorts, they were 1% high and 2% for 50 bond lengths, and 1% high and 13% for 53 coordination numbers. Between like materials the Tauc gap did no better than predicting no change. There were too few cases to judge dielectric constant κ. No formation energy or thermal conductivity was compared.", "properties": {"density": {"bar": "met", "least_change_taken_as_resolved": "10%"}, "Young's modulus": {"bar": "missed, with an error in a change of 20%, against a bar of 13% and 44% for predicting no change", "least_change_taken_as_resolved": "22%"}, "refractive index": {"bar": "missed, with an error in a change of 11%, against a bar of 3.5% and 22% for predicting no change", "least_change_taken_as_resolved": "13%"}, "mean bond length": {"bar": "missed, with an error in a change of 2.7% among films, against a bar of 2% and 22% for predicting no change", "least_change_taken_as_resolved": "4%"}, "mean coordination number": {"bar": "missed, with an error in a change of 13% (15% among films), against a bar of 10% and 69% for predicting no change", "least_change_taken_as_resolved": "17%"}}, "failed": {"Tauc gap, between like materials": "an error in a change of 29%, against a bar of 9% and 24% for predicting no change"}}, "atoms_in_the_cell": {"Ag": 12, "Ge": 20, "S": 22, "Se": 47}, "density_g_per_cm3": 4.503, "youngs_modulus_gpa": 25.137, "mean_coordination": 2.95, "mean_bond_length_angstrom": 2.432, "formation_energy_ev_per_atom": -0.112, "bulk_modulus_gpa": 21.67, "shear_modulus_gpa": 9.619, "failures": [], "structure_from_the_learned_potential": {"cubic_cell_side_angstrom": 13.654, "positions_angstrom": {"Ag": [[7.032, 1.632, 3.79], [4.254, 3.256, 7.7], [3.332, 7.623, 9.013], [12.24, 12.909, 0.802], [5.992, 8.783, 12.608], [9.124, 3.927, 12.32], [6.596, 2.564, 11.307], [5.556, 0.611, 0.412], [2.665, 4.674, 11.481], [1.215, 7.769, 6.597], [7.871, 5.349, 6.252], [1.11, 2.43, 10.318]], "Ge": [[9.906, 2.016, 5.125], [0.816, 11.454, 7.482], [2.411, 11.404, 9.439], [7.884, 9.326, 6.749], [11.776, 6.257, 2.071], [9.783, 10.503, 10.964], [2.406, 9.668, 12.845], [12.329, 2.919, 1.021], [5.401, 10.467, 7.881], [12.771, 12.299, 10.29], [9.007, 8.404, 3.576], [0.095, 5.804, 9.118], [10.435, 7.611, 8.499], [4.157, 11.682, 1.804], [12.896, 5.814, 12.528], [9.722, 0.381, 10.458], [2.961, 10.858, 5.233], [4.504, 4.752, 4.191], [2.425, 0.842, 6.672], [4.976, 6.467, 1.777]], "S": [[2.139, 7.722, 0.278], [1.961, 2.712, 5.482], [10.111, 8.343, 10.635], [12.623, 10.907, 8.581], [4.571, 11.97, 9.307], [5.56, 1.597, 5.872], [0.453, 13.436, 6.565], [11.312, 10.949, 3.842], [11.842, 0.592, 9.774], [12.691, 7.572, 8.298], [6.33, 8.291, 1.621], [5.995, 4.62, 2.46], [8.385, 10.389, 12.771], [0.773, 10.04, 5.731], [0.884, 6.457, 11.149], [1.014, 11.104, 0.238], [2.873, 1.48, 8.706], [7.023, 13.442, 2.248], [3.519, 6.645, 3.441], [6.127, 11.699, 2.889], [6.871, 11.3, 6.415], [11.668, 11.296, 11.947]], "Se": [[7.089, 1.439, 7.503], [3.236, 9.804, 2.976], [6.789, 5.195, 12.878], [12.025, 1.335, 13.015], [8.797, 2.388, 9.86], [8.359, 7.43, 1.515], [11.835, 2.61, 6.412], [9.349, 5.608, 8.332], [13.487, 2.384, 3.014], [4.469, 1.056, 11.776], [3.905, 6.507, 13.262], [10.325, 0.717, 3.138], [0.211, 5.643, 5.11], [11.987, 7.607, 0.105], [0.53, 10.1, 2.148], [7.339, 12.302, 12.567], [5.58, 6.278, 9.463], [7.242, 7.782, 5.054], [3.188, 0.053, 1.574], [0.292, 5.529, 2.734], [9.356, 0.068, 13.003], [4.842, 4.208, 10.16], [8.128, 1.902, 0.073], [4.28, 13.344, 5.655], [0.467, 4.221, 0.059], [3.27, 2.758, 3.714], [11.74, 10.513, 1.698], [8.861, 0.316, 6.463], [11.788, 4.913, 6.012], [7.16, 6.865, 11.355], [4.005, 9.03, 6.661], [12.607, 0.224, 3.351], [8.92, 12.039, 9.398], [8.516, 3.686, 4.362], [12.577, 3.776, 9.599], [2.031, 5.592, 7.877], [2.6, 2.29, 12.517], [10.217, 9.375, 6.887], [6.964, 8.997, 8.928], [4.459, 10.813, 13.062], [1.317, 12.883, 10.979], [1.943, 9.297, 10.478], [11.154, 7.512, 3.997], [10.455, 4.373, 1.397], [9.138, 10.837, 3.669], [11.176, 5.069, 11.073], [5.19, 5.218, 6.352]]}}, "structure_relaxed_by_dft": {"cubic_cell_side_angstrom": 13.824, "positions_angstrom": {"Ag": [[7.285, 1.612, 3.662], [4.243, 3.423, 7.845], [3.388, 7.765, 9.142], [12.309, 13.181, 0.886], [5.953, 8.754, 12.866], [9.194, 3.777, 12.254], [6.593, 2.747, 11.35], [5.686, 0.68, 0.569], [2.508, 4.749, 11.767], [1.166, 7.908, 6.763], [8.007, 5.401, 6.249], [1.228, 2.427, 10.392]], "Ge": [[10.031, 2.047, 5.216], [0.853, 11.585, 7.575], [2.436, 11.536, 9.527], [7.977, 9.422, 6.852], [11.909, 6.284, 2.121], [9.937, 10.615, 11.041], [2.455, 9.826, 13.031], [12.562, 2.96, 1.03], [5.475, 10.609, 7.971], [12.907, 12.463, 10.363], [9.102, 8.428, 3.622], [0.103, 5.932, 9.274], [10.544, 7.683, 8.575], [4.287, 11.767, 1.858], [13.022, 5.869, 12.718], [9.804, 0.331, 10.602], [3.022, 11.015, 5.283], [4.53, 4.822, 4.299], [2.561, 0.879, 6.773], [4.976, 6.556, 1.881]], "S": [[2.128, 7.856, 0.298], [1.977, 2.769, 5.635], [10.146, 8.433, 10.688], [12.739, 11.151, 8.577], [4.605, 12.123, 9.376], [5.67, 1.632, 5.718], [0.596, 13.606, 6.676], [11.43, 11.012, 3.797], [11.947, 0.613, 9.978], [12.818, 7.673, 8.423], [6.395, 8.349, 1.666], [5.96, 4.66, 2.494], [8.545, 10.521, 12.867], [0.833, 10.162, 5.823], [0.819, 6.613, 11.326], [1.056, 11.316, 0.195], [3.043, 1.524, 8.812], [7.23, 13.475, 2.248], [3.535, 6.73, 3.562], [6.226, 11.84, 3.002], [6.997, 11.428, 6.531], [11.83, 11.401, 12.017]], "Se": [[7.086, 1.505, 7.433], [3.26, 9.957, 3.026], [7.076, 5.265, 12.999], [12.226, 1.379, 13.201], [8.804, 2.304, 9.953], [8.405, 7.439, 1.583], [11.949, 2.618, 6.535], [9.464, 5.68, 8.366], [13.605, 2.452, 3.108], [4.647, 1.129, 12.044], [3.872, 6.618, 13.521], [10.458, 0.7, 3.256], [0.176, 5.721, 5.208], [12.101, 7.65, 0.13], [0.459, 10.328, 2.069], [7.43, 12.382, 12.646], [5.611, 6.324, 9.639], [7.327, 7.874, 5.139], [3.381, 0.006, 1.521], [0.265, 5.608, 2.826], [9.404, 0.014, 13.191], [4.733, 4.376, 10.458], [8.233, 1.877, 0.064], [4.361, 13.587, 5.64], [0.518, 4.336, 0.077], [3.215, 2.877, 3.825], [11.875, 10.711, 1.624], [8.902, 0.351, 6.497], [11.967, 4.924, 6.178], [7.231, 6.982, 11.504], [4.043, 9.2, 6.774], [12.77, 0.274, 3.452], [9.094, 12.146, 9.462], [8.67, 3.714, 4.367], [12.851, 3.839, 9.719], [2.052, 5.769, 8.022], [2.705, 2.306, 12.623], [10.323, 9.45, 6.946], [7.006, 9.092, 9.02], [4.559, 10.891, 13.27], [1.307, 13.098, 10.977], [2.007, 9.446, 10.629], [11.236, 7.512, 4.055], [10.657, 4.393, 1.346], [9.259, 10.863, 3.63], [11.387, 4.946, 11.258], [5.282, 5.265, 6.441]]}}, "run_times": ["melt and quench on the learned potential PET-MAD-S 1.6 (with VASP's single points, to correct its pressure), 6 runs (95 to 101 atoms): 5,587 to 6,709 s each on 4 vCPUs (AMD EPYC).", "r²SCAN+rVV10 relaxation in VASP, 6 runs (95 to 101 atoms): 235 to 2,123 s each on 16 vCPUs (AMD EPYC, Intel Xeon).", "r²SCAN response to a field in VASP, 2 runs (95 to 101 atoms): 1,617 to 6,698 s each on 16 vCPUs (AMD EPYC).", "r²SCAN+rVV10 force constants in VASP, 2 runs (95 to 101 atoms): 601 to 650 s each on 16 vCPUs (AMD EPYC).", "r²SCAN+rVV10 elastic constants in VASP, 6 runs (95 to 101 atoms): 727 to 1,254 s each on 16 vCPUs (AMD EPYC, Intel Xeon).", "HSE06 levels in VASP, 4 runs (95 to 101 atoms): 205 to 1,360 s each on 16 vCPUs (AMD EPYC, Intel Xeon).", "r²SCAN optical spectrum in VASP, 4 runs (95 to 101 atoms): 519 to 1,057 s each on 16 vCPUs (AMD EPYC).", "r²SCAN response to a field in VASP, with no result, 2 runs: 177 to 188 s each on 16 vCPUs (AMD EPYC)."]}